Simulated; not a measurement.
{"formula": "La2IrInC", "space_group": "P4/mmm", "property": "Bader charges", "method": {"name": "r²SCAN, with Bader's analysis of the density", "program": "our DFT code", "known_error": "In our tests on over 100 crystals, our DFT code's and VASP's mean charges of an element differed by 0.01 e in the median, and by about 0.3 e at most, in perchlorates, where our DFT code's match a calculation with all the electrons."}, "notes": ["A Bader charge is not an oxidation state: in a salt it's usually smaller, and in an alloy it also counts how the atoms share the space.", "Our own script averages the atoms' charges, and gives any maximum of the density on a bond between two like atoms of a non-metal or metalloid to those atoms.", "Electrons between the atoms, as in an electride, count as an atom's unless the density has a maximum there.", "The values leave out spin–orbit coupling."], "values": {"mean_charges_e": {"La": 1.49, "Ir": -0.72, "In": -0.98, "C": -1.27}, "mean_basin_volumes_Å3": {"La": 22.9, "Ir": 26.6, "In": 32.6, "C": 12.4}}, "structure": {"cell": {"a": 5.499, "c": 3.885}, "sites": [["La", "2e", 0, 0.5, 0.5], ["Ir", "1a", 0, 0, 0], ["In", "1c", 0.5, 0.5, 0], ["C", "1b", 0, 0, 0.5]], "relaxed_in": "r²SCAN", "starting_structure": "a calculated one from the Alexandria database"}, "ground_state": {"method": "r²SCAN", "program": "our DFT code", "energy_above_hull_meV_per_atom": 83, "magnetic_order": "none"}, "run_times": {"this_property": ["Our DFT code, r²SCAN single point with Bader charges (5 atoms, 784 k-points): 14 s on 4 vCPUs (AMD EPYC)."]}}